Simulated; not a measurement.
{"formula": "SnGeS3", "space_group": "P2_1/c", "property": "point defect", "of": {"defect": "N on S's site", "site": ["S", "4e", 0.0529, 0.6769, 0.9196]}, "method": {"name": "r²SCAN+rVV10 supercell at one k-point, searched from several starting structures in PBEsol, corrected for its size, and set against HSE06's band edges", "program": "VASP 6.6.1, with our DFT code for the band edges and the permittivity, and pydefect 0.10.1 for the correction", "known_error": "Twenty-four acceptors' levels were 0.26 eV from measured ones on average, and mostly too deep, and localised holes were up to 0.8 eV too deep; formation energies were 0.5 eV off for Schottky and Frenkel pairs, nearly all in halides, and a like calculation of neutral oxygen vacancies was 0.8 eV off."}, "notes": ["N₂ is taken as no richer than at 1000 K and 1 bar, and all else is at 0 K.", "Only the nearest neighbours are listed, so longer bonds may be left out.", "The remaining notes are on the crystal's structure and ground state.", "The gap in r²SCAN+rVV10 is typically 20 to 30% too narrow, by our tests."], "caution": "Some of these results are doubtful; see the notes after them.", "structure": {"cell": {"a": 7.312, "b": 10.14, "c": 6.849, "beta": 105.2}, "sites": [["Sn", "4e", 0.1234, 0.0802, 0.2743], ["Ge", "4e", 0.3177, 0.7093, 0.4966], ["S", "4e", 0.0529, 0.6769, 0.9196], ["S", "4e", 0.2225, 0.5054, 0.415], ["S", "4e", 0.4907, 0.2159, 0.6873]], "relaxed_in": "r²SCAN+rVV10", "starting_structure": "a measured one from the Crystallography Open Database"}, "values": {"host_band_gap_eV": 2.17, "stable_charges": [0, -1], "further_charges_may_be_stable": true, "transition_levels": [{"charges": "0/-1", "above_valence_band_eV": 0.19, "below_conduction_band_eV": 1.98}], "formation_energy_with_fermi_level_at_valence_band_top_eV": {"+1": 3.29, "0": 2.61, "-1": 2.8}, "formation_energy_with_fermi_level_in_mid_gap_eV": 1.71, "growth_for_these_energies": {"favours_the_defect": "most", "chemical_potentials_from_elements_at_0_K_eV": {"N": -1.03, "S": -0.61}, "in_equilibrium_with": ["elemental Ge", "N₂ gas at 1000 K and 1 bar", "solid SnS from the Materials Project"]}, "unpaired_electrons": {"0": 1, "-1": 0}}, "ground_state": {"method": "r²SCAN+rVV10", "program": "our DFT code", "energy_above_hull_meV_per_atom": 0, "magnetic_order": "none"}, "notes_on_the_results": {"notes": ["Charges from +1 to −1 were calculated, in a supercell of 60 atoms whose images lie 10.1 Å apart. There, at one mean-value k-point, away from Γ, VASP relaxed twelve defect structures with PBEsol, and then, with r²SCAN+rVV10, the best at each charge that the defect held. A relaxation stops, often at its first step in the second functional, once it is predicted to gain under 4 meV more in the first or 8 meV in the second, and that gain is counted. One that runs out of steps may have up to 50 meV left. The size correction (after Kumagai and Oba) uses a static permittivity of 9 to 57 by axis. Of three sites it is on the one that is lowest at a charge of −1, by 0.02 and 0.04 eV in PBEsol. Its other charges were started only there, and on another site its levels may differ.", "Aligned by the mean electrostatic potential, HSE06's valence-band top lies 0.22 eV below r²SCAN+rVV10's, and its conduction-band bottom 0.28 eV above r²SCAN+rVV10's, whose gap is 1.67 eV with the supercell's settings. These values leave out spin–orbit coupling, which hardly changes the ground state's gap. Unless it is said below, a deep level stays put while those edges move, so its depth changes by that edge's shift.", "At the level (0/−1) the hole is localised on a single Sn (one with 1 N and 3 S neighbours). Its energy is taken from the orbital that it empties, in the distorted cell with that orbital filled, since r²SCAN would spread it out, and moves with the valence-band top from r²SCAN to HSE06. In our tests holes that spread this far over their neighbours came out 0.2 to 0.3 eV too deep in a cell of the usual size. So this acceptor may really be shallow. It isn't known whether the defect can turn positive, since no starting structure put a second hole into the first one's distortion.", "At a charge of −1, it has 1 Ge at 1.86 Å and 3 Sn at 2.30 to 2.41 Å, where S had 1 Ge at 2.20 Å. At a charge of 0 the defect has the localised hole. 35% of its orbital is on one Sn, with 24% in all on two S and 12% on one N nearby. The Sn's bond to N, of 2.33 Å, shortens by 0.15 Å, and its 3 bonds to S, of 2.63 to 2.98 Å, shorten by between 0.12 and 0.19 Å. The Sn moves 0.23 Å relative to those neighbours.", "At a charge of +1 it or the atoms near it can rearrange, but the best such structure that was found misses being stable by 0.68 eV where it comes nearest: it has 1 S at 1.66 Å and 1 Ge at 1.91 Å, where S had 1 Ge at 2.20 Å, and lies 0.7 Å off the site, and one S atom has moved 2.1 Å towards the defect's site, and two S have formed a bond of 2.18 Å.", "The following capture's numbers are only for information, and aren't settled, since the carrier is loosely trapped, and in GaN such a one's emission came out 0.8 eV too low. At a charge of 0 the defect can capture an electron from the conduction-band bottom, which frees 1.98 eV. The atoms then move, by 4.4 amu^½ Å in mass-weighted distance, and give 0.61 eV to phonons, so the emission peaks at 1.37 eV. Of that relaxation, 0.19 eV is the correction for the cell's size, mostly for the ions' polarisation beyond it. The motion and its forces are only those within the cell. By the forces that set off that motion, the phonons' mean energy is 33 meV, and so the Huang–Rhys factor is 18. That makes the band 0.33 eV wide at half its height in the cold, and 0.45 eV at 300 K. The two states' parabolas cross 0.77 eV up, which is the classical barrier to capture without light. Any error in HSE06's gap passes into these energies.", "The remaining notes are on the crystal's structure and ground state.", "Learned potentials relaxed some other structures of this formula and put them higher, and DFT didn't calculate them, so one may still be lower."]}, "run_times": {"this_property": ["Our DFT code, r²SCAN single point (20 atoms, 20 k-points): 8 s on 4 vCPUs (AMD EPYC).", "Our DFT code, r²SCAN single point (20 atoms, 90 k-points): 15 s on 16 vCPUs (AMD EPYC).", "Our DFT code, r²SCAN single point with band energies, 2 runs (20 atoms, 20 k-points): 9 s (bands at 30 k-points) and 16 s (bands at 78 k-points) on 16 vCPUs (AMD EPYC).", "Our DFT code, r²SCAN single point with band energies (20 atoms, 20 k-points, bands at 10 k-points): 10 s on 4 vCPUs (AMD EPYC).", "Our DFT code, HSE06 single point with band energies (20 atoms, 24 k-points, bands at 2 k-points): 2.1 min on 32 vCPUs (AMD EPYC).", "Our DFT code, r²SCAN single point with band energies (20 atoms, 40 k-points, bands at 4 k-points): 20 s on 4 vCPUs (AMD EPYC).", "Our DFT code, r²SCAN DFPT Γ-point phonons, permittivity and Born charges with their ground state (20 atoms, 32 k-points, further k-points of its own for the field's response): 88 s on 16 vCPUs (AMD EPYC).", "Our DFT code, r²SCAN DFPT Γ-point phonons with their ground state (20 atoms, 120 k-points): 2.5 min on 16 vCPUs (AMD EPYC).", "pydefect, finite-size charge corrections, 16 runs: 2 to 5 s each on 4 vCPUs (AMD EPYC), summing to 50 s.", "Its runs, timed or not, include those on the perfect crystal, and any on an element, but not those behind its hull of competing phases."]}}